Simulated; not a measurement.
{"formula": "BaMnO2At", "space_group": "Cmcm", "property": "relaxed structure and formation energy", "method": {"name": "r²SCAN+U+rVV10 (U = 1.7 eV on Mn)", "program": "our DFT code", "known_error": "On oxides and halides with a U in our tests, it missed measured formation enthalpies by 0.03 eV per atom and volumes by 2% on average."}, "notes": ["DFT took every step of the relaxation. No distortion of lower symmetry was looked for, except any that an order of spins or orbitals brings, so the crystal may be unstable against one.", "The values with spin–orbit coupling rest on a further run, with no atom moved and the spins started along c. All the others leave it out. In our tests on six compounds, our DFT code and VASP differed by 0.01 eV per atom on average in the coupling's effect on the formation energy.", "The hull is built from a list of measured and predicted phases of these elements, in the same method. Most of those were relaxed by a learned potential and then loosely by DFT, which in a few left the potential's cell as it was.", "The energies of the metals with a U, and of O₂, F₂ and Cl₂, each have a shift that is fitted to measured formation enthalpies.", "Our list of phases has no other structure of this formula, so none was compared.", "Nearly all the compounds of At from which the hull is built are copies of like elements' compounds, so a missing competing phase is likelier than usual.", "Spin–orbit coupling, left out unless a result names it, is strong in At. In our r²SCAN tests it raised four astatides' formation energies by 0.2 eV per At atom, lowered KAtF₄'s by as much, and narrowed the astatides' gaps by up to 0.9 eV.", "Astatine has no stable isotope, so this crystal is radioactive.", "In our tests on oxides, the gap in r²SCAN with a U missed measured ones by 0.5 eV on average, and was about as often too wide as too narrow.", "With spin–orbit coupling a gap in r²SCAN+U+rVV10 is usually too narrow, so it needn't be nearer the real one than the gap without.", "r²SCAN+U+rVV10 can choose the wrong magnetic order, or give one to a crystal that really has none."], "caution": "Some of these results are doubtful; see the notes after them.", "structure": {"cell": {"a": 6.17, "b": 14.222, "c": 5.572}, "sites": [["Ba", "4c", 0, 0.1028, 0.25], ["Mn", "4c", 0, 0.495, 0.25], ["O", "8e", 0.2911, 0, 0], ["At", "4c", 0, 0.7355, 0.25]], "relaxed_in": "r²SCAN+U+rVV10 (U = 1.7 eV on Mn)", "before_relaxation": {"source": "a guess, made by putting other elements into another crystal's structure, with its cell estimated from like compounds, by learned potentials and a fit to DFT's volumes", "space_group": "Cmcm", "cell": {"a": 6.253, "b": 15.997, "c": 5.324}, "sites": [["Ba", "4c", 0, 0.1063, 0.25], ["Mn", "4c", 0, 0.4957, 0.25], ["O", "8e", 0.2904, 0, 0], ["At", "4c", 0, 0.7328, 0.25]]}}, "values": {"formation_energy_eV_per_atom": -2.226, "energy_above_hull_meV_per_atom": 6, "band_gap_eV": 2.3, "gap_is_direct": false, "least_direct_gap_eV": 2.32, "density_g_per_cm3": 5.9, "volume_Å3_per_atom": 24.45, "magnetic_order": "antiferromagnetic", "kind_of_order_is_decided_in_this_method": true, "net_moment_μB_per_formula_unit": 0.0, "formation_energy_with_spin_orbit_eV_per_atom": -2.183, "band_gap_with_spin_orbit_eV": 1.53, "dimensions_of_bonding": 3, "is_polar": false, "nearest_neighbours_Å": {"Mn–O": 1.9, "Ba–O": 2.7, "Mn–At": 3.42}, "neighbours": {"Ba": "4 O at 2.70 Å, 2 Mn at 3.44 Å and 4 At (2 at 3.61 and 2 at 3.62 Å) [BaO₄At₄ square antiprism]", "Mn": "4 O at 1.90 Å, 2 Mn at 2.79 Å and 1 At at 3.42 Å", "O": "2 Mn at 1.90 Å (95° apart) and 2 Ba at 2.70 Å", "At": "1 Mn at 3.42 Å and 4 Ba (2 at 3.61 and 2 at 3.62 Å)"}, "lowest_mixture_of_other_formulas": [{"formula": "Ba4OAt6", "space_group": "P6_3mc", "share_of_atoms": 0.367, "formation_energy_eV_per_atom": -2.083, "structure_is_by_analogy": true}, {"formula": "Mn3O4", "space_group": "I4_1/amd", "share_of_atoms": 0.311, "formation_energy_eV_per_atom": -2.057}, {"formula": "Ba5Mn5O14", "space_group": "Ama2", "share_of_atoms": 0.178, "formation_energy_eV_per_atom": -2.574, "structure_is_from": "the Materials Project"}, {"formula": "Ba8Mn8O23", "space_group": "Amm2", "share_of_atoms": 0.144, "formation_energy_eV_per_atom": -2.571, "structure_is_from": "the Materials Project"}], "energy_above_that_mixture_meV_per_atom": 6}, "notes_on_the_results": {"notes": ["Through its 4 O, Ba shares edges with 2 Ba and 2 Mn, and corners with 4 Mn. Through its 4 O, Mn shares edges with 2 Ba and 2 Mn, and corners with 4 Ba. That count leaves out At.", "The formation energy is relative to bcc Ba, Mn's fitted energy, O₂'s fitted energy and solid At₂ (a calculated form, as the solid has never been made).", "Occupations of the d shells' natural orbitals, out of 1 for each spin, with U = 1.7 eV on Mn: Mn, majority 1.00, 0.99 × 2, 0.96, 0.48 and minority 0.28, 0.10 × 3, 0.08.", "The electrons with a U may settle in several states, and this is the lowest that a search found in this cell.", "The band gap is indirect, from Γ to a point near k = (0.37, 0, 0.5). The least direct gap lies at the zone-boundary point k = (0.5, 0.5, 0.5). Here k is in the reciprocal axes of the conventional cell."]}, "run_times": {"relaxation_and_ground_state": ["Our DFT code, r²SCAN+U+rVV10 single point, 12 runs (spin-polarised): from 30 s (10 atoms, 36 k-points, light settings) to 1.8 min (10 atoms, 36 k-points) on 4 vCPUs (Intel Xeon), summing to 9.5 min.", "Our DFT code, r²SCAN+U+rVV10 single point, 12 runs (spin-polarised): from 10 s (20 atoms, 24 k-points, light settings) to 80 s (20 atoms, 96 k-points, light settings) on 16 vCPUs, summing to 5.2 min.", "Our DFT code, r²SCAN+U+rVV10 search for the lowest filling of the orbitals, 2 runs (10 atoms, 15 k-points, spin-polarised, light settings): 18 to 48 s each on 4 vCPUs (Intel Xeon).", "Our DFT code, r²SCAN+U+rVV10 relaxation, 3 runs (10 atoms, spin-polarised): from 30 s (48 k-points, 2 steps) to 2.7 min (36 k-points, 17 steps) on 16 vCPUs, summing to 4.0 min.", "Our DFT code, r²SCAN+U+rVV10 single point with band energies, 4 runs (10 atoms, 160 k-points, spin-polarised): from 28 s (bands at 47 k-points) to 78 s (bands at 73 k-points) on 16 vCPUs, summing to 3.7 min.", "Our DFT code, r²SCAN+U+rVV10 single point with band energies (10 atoms, 36 k-points, bands at 11 k-points, spin-polarised): 74 s on 4 vCPUs (Intel Xeon).", "Our DFT code, r²SCAN+U+rVV10+SOC single point with band energies, 2 runs (10 atoms, 36 k-points): 2.0 min (bands at 11 k-points) and 12 min (with a search for the band edges over many further k-points) on 16 vCPUs (Intel Xeon).", "Together these used 8.1 vCPU-hours."]}}